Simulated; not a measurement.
{"formula": "BaCuSeF", "space_group": "P4/nmm", "property": "an insulator's quasiparticle gap, as photoemission measures it", "method": {"name": "G₀W₀, starting from the crystal as relaxed in r²SCAN", "program": "dft", "settings": {"start": "PBE"}, "as_run": ["G₀W₀ from PBE, by the DFT code, on the structure that r²SCAN relaxed in the DFT code, with the screening's full dependence on frequency and without spin–orbit coupling or phonons."], "by_quantity": ["band gap, least direct gap: G₀W₀ from PBE"], "in_general": "One step of many-body perturbation theory corrects a starting functional's band edges for screened exchange and correlation. Excitons, phonons and spin–orbit coupling, which usually lower absorption edges, are left out. Started from r²SCAN it averaged 0.1 eV above 24 simple solids' measured gaps, and started from HSE06 0.3, scattering by 0.2. Those tests extrapolated the basis, where this calculation takes the DFT code's correction for it, and their errors needn't hold where compact d or f levels form a band edge. The DFT code calculates the quasiparticle levels. Our own scripts extrapolate them in k-points, apply the DFT code's correction for the incomplete basis, interpolate the corrections onto the crystal's denser bands, and for heavy atoms may estimate spin–orbit coupling from its effect in r²SCAN.", "caveats": ["One step of GW depends on its start. From PBE it usually leaves gaps too narrow, most with shallow filled d levels, or where it more than doubles PBE's gap."]}, "notes": ["G₀W₀ from PBE, by the DFT code, on the structure that r²SCAN relaxed in the DFT code, with the screening's full dependence on frequency and without spin–orbit coupling or phonons."], "caution": "Some of these results are doubtful; see the notes after them.", "values": {"band_gap_by_G₀W₀_from_PBE_in_eV": 2.81, "least_direct_gap_by_G₀W₀_from_PBE_in_eV": 2.81, "excess_of_the_least_direct_gap_over_the_band_gap_by_G₀W₀_from_PBE_in_eV": 0}, "structure": {"origin_choice": 2, "cell": {"a": 4.221, "c": 9.17}, "sites": [["Ba", "2c", 0.25, 0.25, 0.3288], ["Cu", "2a", 0.75, 0.25, 0], ["Se", "2c", 0.25, 0.25, 0.8483], ["F", "2b", 0.75, 0.25, 0.5]], "relaxed_in": "r²SCAN", "starting_structure": "a calculated one from the Materials Project"}, "notes_on_the_results": {"notes": ["Band gap by G₀W₀: 2.81 eV, direct, at Γ. Other k-points, in another valley or along a flat band, lie so near an edge in energy that whether the gap is direct is too close to tell. Taken at face value, the valence band is 0.01 eV lower at Z than at Γ.", "In PBE, G₀W₀'s two edge states lie 1.43 eV apart. With bare exact exchange in place of PBE's exchange and correlation they would lie 10.1 eV apart, so screening takes back 7.3 eV. The quasiparticles' weights Z are 0.72 at the top and 0.78 at the bottom.", "Convergence: 50 k-points, with the screening and the empty bands cut off at 100 eV, give an unconverged 2.32 eV between the final edge states. Extrapolating the mesh, from 16 and 50 points, changes that by +0.03 eV. The DFT code's own correction for the incomplete basis, taken from two further runs on that finer mesh, one without it and one with it and with the program's own choice of bands and screening cutoff, changes those states' separation by +0.46 eV. The numerical error is about ±0.25 eV, mostly from the basis. That error's share from the basis isn't measured for this crystal, but is taken as 40% of the correction, and at least 0.25 eV.", "The compact d levels of Cu converge very slowly with the basis in GW, so where they form a band edge, the gap rests on the DFT code's correction for that basis, and may be off by a few tenths of an eV. Spin–orbit coupling narrows r²SCAN's gap by 0.05 eV."], "on_the_method": {"caveats": ["The compact d levels of Cu converge very slowly with the basis in GW, so where they form a band edge, the gap rests on the DFT code's correction for that basis, and may be off by a few tenths of an eV.", "The numerical error is about ±0.25 eV, mostly from the basis. That error's share from the basis isn't measured for this crystal, but is taken as 40% of the correction, and at least 0.25 eV."], "uncertainty_of_the_calculation": {"band gap": "0.25 eV"}}}, "run_times": {"this_calculation": ["G₀W₀@PBE quasiparticle energies with their ground state, 2 runs (8 atoms, 423 bands, 100 eV screening cutoff): 49 s (16 k-points) and 3.7 min (50 k-points) on 4 vCPUs (AMD EPYC).", "G₀W₀@PBE quasiparticle energies without the basis correction, with their ground state (8 atoms, 50 k-points, 423 bands, 100 eV screening cutoff): 2.3 min on 4 vCPUs (Intel Xeon).", "G₀W₀@PBE quasiparticle energies with the basis correction, with their ground state (8 atoms, 50 k-points, 279 bands, 100 eV screening cutoff): 2.5 min on 4 vCPUs (Intel Xeon).", "r²SCAN single point with band energies (8 atoms, 64 k-points, bands at 13 k-points): 9 s on 4 vCPUs (Intel Xeon Platinum 8488C).", "r²SCAN+SOC single point with band energies (8 atoms, 64 k-points, with a search for the band edges over many further k-points): 13 s on 16 vCPUs (AMD EPYC).", "Together these used 41 vCPU-minutes."]}}